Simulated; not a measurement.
{"formula": "HfBe2", "space_group": "P6/mmm", "property": "plasma frequency and Fermi velocity", "method": {"name": "r²SCAN", "program": "The DFT code and BoltzTraP2 26.3.1", "known_error": "In our tests on 28 metals, its plasma frequencies missed the measured ones by 13% in the median and were mostly too high, most of all in the magnets Fe and FeSn, at 1.7 and 2.6 times the measured."}, "notes": ["BoltzTraP2 interpolated the bands from 363 irreducible k-points. The sums over the Fermi surface are at 300 K, without spin–orbit coupling. The plasma frequency is Drude's, unscreened. All electrons are taken to have one mean free path λ, which isn't calculated. Correlations that make electrons heavier are left out."], "values": {"plasma_frequency_eV": 5.59, "rms_fermi_velocity_1e5_m_per_s": 5.63, "resistivity_times_mean_free_path_1e-16_ohm_m2": 9.01, "lowest_plasma_frequency_eV": 5.18, "highest_plasma_frequency_eV": 6.34, "resistivity_times_mean_free_path_along_best_axis_1e-16_ohm_m2": 6.99, "resistivity_times_mean_free_path_along_worst_axis_1e-16_ohm_m2": 10.5}, "structure": {"cell": {"a": 3.778, "c": 3.17}, "sites": [["Hf", "1a", 0, 0, 0], ["Be", "2d", "1/3", "2/3", 0.5]], "relaxed_in": "r²SCAN", "starting_structure": "a calculated one from the Materials Project"}, "ground_state": {"method": "r²SCAN", "program": "dft", "energy_above_hull_meV_per_atom": 3, "magnetic_order": "none"}, "notes_on_the_results": {"notes": ["The plasma frequency is 5.18 eV in the ab plane and 6.34 along c, with a root mean square of 5.59. On their own k-mesh, these sums have 0.49 states per eV and atom at the Fermi level.", "The resistivity times λ is 10.5 × 10⁻¹⁶ Ω m² in the ab plane and 6.99 along c, with a harmonic mean of 9.01."]}, "run_times": {"this_property": ["r²SCAN single point with band energies, 3 runs (3 atoms, 1,452 k-points): from 6 s (bands at 152 k-points) to 8 s (bands at 363 k-points) on 4 vCPUs (AMD EPYC), summing to 21 s.", "BoltzTraP2, band interpolation and Boltzmann transport, 2 runs (3 atoms, 3 bands): 9 s (152 irreducible k-points) and 9 s (363 irreducible k-points) on 4 vCPUs (AMD EPYC).", "Together these used 2.6 vCPU-minutes."]}}